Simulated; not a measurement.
{"material": "amorphous Ge₇₄Bi₂₀Al₆ oxide", "family": "optical oxide films and glasses", "design": {"base": "Ge", "second": "Al", "second_percent": 6, "third": "Bi", "third_percent": 20, "fourth": null, "fourth_percent": 0}, "nominal_atomic_percent": {"Al": 2.09, "Bi": 6.97, "Ge": 25.78, "O": 65.16}, "method": "The learned potential PET-MAD-S 1.6 cooled 6 melts of about 100 atoms (starting temperature 3300 to 3700 K) at 72 to 82 K/ps, with its pressure corrected to DFT's, to 45% of their starting temperature, and then to 300 K in a few ps. r²SCAN+rVV10 then relaxed each glass's atoms and volume at 0 K. Springs kept the hot anions from pairing. So fast a quench leaves more disorder than a real glass has, and the composition may really crystallise or unmix. VASP then calculated the cells in r²SCAN+rVV10 at one k-point, without spin. A cell counts as relaxed if no force is over 0.15 eV/Å. A learned potential proposes how the ions follow a strain or a field, and directions in which it slides are pinned. That can leave one cell's modulus a fifth too high. The moduli are Voigt's averages, an upper bound. Neighbours are counted within 1.32 times the cation's usual distance to its three nearest anions, and their means are over the cations. The mean bond length averages each kind of bond's median. The formation energy is from the elements' crystals and molecules, whose runs had their own cutoff and k-meshes, with no correction. The electrons' responses are plain r²SCAN's. ε∞ and the Born charges are from our DFT code, by perturbation theory on a 3×3×3 mesh, and the ions' part of κ from its r²SCAN+rVV10 forces at one k-point. For the charges and the ions' part, our DFT code first relaxed each cell's atoms and volume again, in r²SCAN+rVV10. ε∞, the other values and any relaxed structure shown are of the cells as VASP had relaxed them. The spectrum is VASP's, of independent electrons on a 2×2×2 mesh, with the empty bands raised by HSE06's shift. Tauc's line is fitted where α is 30,000 to 200,000 per cm, and no gap is given where it ends well below the cells' lowest transitions. The index is at 633 nm, from our DFT code's ε∞, with that spectrum's dispersion.", "check_against_measurements": {"summary": "Against measurements on dense films and bulk glasses of oxides and oxynitrides, this method's mean error, and its root-mean-square error in a change, were: density 1% low and 5% (45 cases); Young's modulus 18% low and 21% (29 cases); index 1% high and 3% (34 cases); dielectric constant κ 3% low and 37% (76 cases); Tauc gap 13% low and 23% (31 cases, and 1 with no value). Over amorphous materials of all sorts, they were 1% high and 2% for 50 bond lengths, and 1% high and 13% for 53 coordination numbers. No formation energy or thermal conductivity was compared. Those cases had ε∞, the Born charges and the forces from VASP, so the index and κ with our DFT code's haven't been compared with measurements.", "properties": {"density": {"bar": "met", "least_change_taken_as_resolved": "12%"}, "Young's modulus": {"bar": "missed, with an error in a change of 21% (23% among films), against a bar of 11% and 64% for predicting no change", "least_change_taken_as_resolved": "26%"}, "refractive index": {"bar": "missed, with an error in a change of 4.1% among films, against a bar of 3.5% and 19% for predicting no change", "least_change_taken_as_resolved": "7%"}, "dielectric constant κ": {"bar": "missed, with an error in a change of 37% (45% among films), against a bar of 15% and 90% for predicting no change", "least_change_taken_as_resolved": "57%"}, "Tauc gap": {"bar": "missed, with an error in a change of 23%, against a bar of 9% and 39% for predicting no change", "least_change_taken_as_resolved": "26%"}, "mean bond length": {"bar": "missed, with an error in a change of 2.7% among films, against a bar of 2% and 22% for predicting no change", "least_change_taken_as_resolved": "4%"}, "mean coordination number": {"bar": "missed, with an error in a change of 13% (15% among films), against a bar of 10% and 69% for predicting no change", "least_change_taken_as_resolved": "17%"}}}, "density_g_per_cm3": {"mean": 4.774, "standard_error": 0.095, "cells": 6}, "youngs_modulus_gpa": {"mean": 48.214, "standard_error": 2.476, "cells": 6}, "refractive_index": {"mean": 1.81, "standard_error": 0.026, "cells": 4}, "static_dielectric_constant": {"mean": 9.117, "standard_error": 0.847, "cells": 4}, "tauc_gap_ev": {"mean": 4.543, "standard_error": 0.052, "cells": 4}, "mean_coordination": {"mean": 4.402, "standard_error": 0.067, "cells": 6}, "mean_bond_length_angstrom": {"mean": 1.892, "standard_error": 0.009, "cells": 6}, "formation_energy_ev_per_atom": {"mean": -1.737, "standard_error": 0.016, "cells": 6}, "reuss_lower_bound_on_youngs_modulus_gpa": 40.033, "neighbours": {"Al": {"O": {"number": 4.417, "median_distance_angstrom": 1.779}}, "Bi": {"O": {"number": 5.31, "median_distance_angstrom": 2.297}}, "Ge": {"O": {"number": 4.155, "median_distance_angstrom": 1.761}}, "O": {"Al": {"number": 0.136, "median_distance_angstrom": 1.779}, "Bi": {"number": 0.57, "median_distance_angstrom": 2.297}, "Ge": {"number": 1.647, "median_distance_angstrom": 1.761}}}, "spectrum": {"note": "Near and below the gap it includes the defect states that so fast a quench leaves.", "photon_energy_ev": [3.5, 4.0, 4.5, 5.0, 5.5, 6.0, 6.5, 7.0, 7.5], "epsilon_2": [0.0, 0.0, 0.015, 0.222, 0.979, 1.915, 2.551, 2.761, 2.774]}, "notes_on_the_results": {"remarks": ["HSE06's highest filled and lowest empty levels at Γ, which may be a defect's, lie 4.49, 4.72, 4.99, 4.34 eV apart in the cells. It puts the six levels on each side of the gap 1.04 eV further apart, on average, than r²SCAN does.", "Tauc's line is fitted to the cells' mean r²SCAN spectrum of independent electrons, raised by that much, where α is 30,000 to 200,000 cm⁻¹. α first reaches 10,000 cm⁻¹ at 4.85 eV and 100,000 cm⁻¹ at 5.40 eV.", "The cells' own indices are 1.884, 1.777, 1.804, 1.773, and those cells' mean density is 4.795 g/cm³."]}, "run_times": ["r²SCAN response to a field in our DFT code, 8 runs (98 to 103 atoms): 31 to 40 s each on one H100.", "r²SCAN+rVV10 relaxation in our DFT code, 4 runs (98 to 103 atoms): 56 to 110 s each on 8 vCPUs (AMD EPYC, Intel Xeon).", "r²SCAN+rVV10 force constants in our DFT code, along moves proposed by the learned potential PET-MAD-S 1.6, 4 runs (98 to 103 atoms): 142 to 314 s each on 8 vCPUs (AMD EPYC, Intel Xeon)."]}